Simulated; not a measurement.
{"material": "NbCo₂Ga on 3C-SiC(110)", "family": "contacts to silicon carbide", "design": {"semiconductor": "3C-SiC", "face": "(110)", "contact": "NbCo2Ga"}, "name": "NbCo₂Ga on 3C-SiC(110)", "semiconductor": "3C-SiC", "semiconductor_face": "(110)", "contact": "NbCo2Ga", "contact_structure": "relaxed from COD 1524143", "contact_space_group": "Fm-3m", "spin": "parallel moments", "terminating_element": null, "segregated_element": null, "method": "Periodic cells of alternating semiconductor and contact, each with two interfaces and its own orientation of the contact, which takes the strain. The learned potential PET-MAD chose each cell's endings and arrangement. Our DFT code then relaxed all but the semiconductor's middle in r²SCAN (PAW, 480 eV). A barrier joins r²SCAN's Fermi level to the bulk's HSE06 band edges through the electrostatic potential in that middle, with spin–orbit coupling in the valence edge. It and the interface energy are means of the cell's two interfaces. The interface energy is against the bulk semiconductor and the strained contact, whose strain energy is the learned potential's, at the chemical potentials given, which are in the middle of any range that is left free, and against the pure element for any added atoms. That with no reservoir has each cell at the potentials that favour it least, of those that the two crystals allow. A relaxation has settled once its forces are under 0.12 eV/Å and the next step promises under 0.03 eV, or once they are under 0.35 eV/Å and two steps have gained under 0.03 eV.", "check_against_measurements": {"summary": "This method failed its comparison with measurements on such contacts. Against 8 published barriers of cleanly laid or reacted contacts on bare 6H-SiC, it was 0.39 eV off (root mean square), and 0.18 eV too high on average. Seven more, on oxygen-covered 3C-SiC, were 0.71 eV too low. Over all 15, the difference between two contacts was 0.51 eV off, which is worse than the 0.41 eV of predicting none, and had the right sign in only 12 of 23 pairs that differ by 0.2 eV or more. Most compounds, and interface energies, are unchecked. The calculated gaps are 0.11 to 0.14 eV under the measured ones in Hara's thesis (Kyoto University). So these values are this method's, and aren't known to be a real contact's.", "properties": {}}, "notes": ["every interface is clean and at 0 K; the search lets the outer 3 to 4 Å of each crystal mix, which for a reactive metal can take up most or all of the contact, as that may be only 11 Å thick", "the search is short and can miss the lowest arrangement, and the barriers have no image lowering or band bending", "the k-mesh is shifted to leave out the zone's centre, so states at a band's very edge aren't sampled; a negative barrier means that the Fermi level lies in the band, and its size is rough", "VASP supplied the band edges' small steps from the k-mesh to the true extrema, and the spin–orbit shift", "the learned potential has no spin; in r²SCAN the moments were set parallel and no other order was tried, though the real crystal may be antiferromagnetic or nonmagnetic"], "electron_barrier_eV": 0.7, "hole_barrier_eV": 1.52, "hse06_band_gap_eV": 2.22, "interface_energy_J_per_m2": 2.19, "interface_energy_with_no_reservoir_J_per_m2": 2.52, "values_are": "means over the cells", "cells_without_a_result": 0, "barrier_standard_error_eV": 0.19, "barrier_standard_error_is": "from the 0.27 eV by which such a contact's cells usually scatter", "chemical_potentials_against_the_elements_eV": {"Si": -0.36, "C": -0.36, "Nb": -0.48, "Co": -0.24, "Ga": -0.48}, "cells": [{"contact_face": "(100)", "contact_strains_percent": [3.9, -2.0], "area_angstrom2": 53.6, "formula": "C46Co29Ga12Nb13Si53", "electron_barrier_eV": 0.88, "hole_barrier_eV": 1.34, "interface_energy_J_per_m2": 2.19, "k_mesh": [6, 4, 1], "largest_force_eV_per_angstrom": 0.074, "relaxation_settled": true, "thickest_mixed_layer_angstrom": 0.0, "contact_atoms": 54, "contact_atoms_over_3.6_angstrom_from_the_semiconductors": 31, "structure_from_the_learned_potential": {"lattice_angstrom": [[-6.157, 0.0, 0.0], [-3.079, -8.707, 0.0], [-3.402, -3.35, 32.686]], "species": ["Co", "Co", "Co", "Co", "Co", "Co", "Ga", "Nb", "Nb", "Ga", "Ga", "Nb", "Co", "Co", "Co", "Nb", "Co", "Co", "Si", "Si", "Si", "Si", "Si", "Si", "C", "Si", "Si", "Si", "C", "C", "C", "C", "Si", "C", "Si", "Si", "C", "C", "Si", "Si", "C", "Si", "C", "Si", "C", "Si", "C", "Si", "C", "Si", "C", "Si", "C", "Si", "C", "Si", "C", "Si", "C", "Si", "C", "Si", "C", "Si", "C", "Si", "C", "Si", "C", "Si", "C", "Si", "C", "Si", "C", "Si", "C", "Si", "C", "Si", "C", "Si", "C", "Si", "C", "Si", "C", "Si", "C", "Si", "C", "Si", "C", "Si", "C", "Si", "C", "Si", "C", "Si", "C", "Si", "C", "C", "C", "Si", "Si", "C", "C", "Si", "Si", "Si", "Si", "C", "C", "Si", "Si", "Co", "Co", "Co", "Co", "Co", "Co", "Nb", "Ga", "Nb", "Ga", "Ga", "Nb", "Co", "Co", "Co", "Co", "Co", "Co", "Ga", "Ga", "Ga", "Nb", "Nb", "Nb", "Co", "Co", "Co", "Co", "Co", "Co", "Ga", "Ga", "Ga", "Nb", "Nb", "Nb"], "cartesian_positions_angstrom": [[-4.357, -2.492, -14.543], [-7.462, -8.511, -14.479], [-7.369, -5.329, -14.385], [-4.446, -5.575, -14.346], [-1.094, -2.485, -14.362], [-4.125, -8.43, -14.318], [-2.712, -1.184, -13.071], [-6.071, -7.089, -13.022], [-2.928, -4.007, -12.931], [-5.842, -3.869, -12.919], [-2.81, -6.904, -12.804], [-5.597, -1.088, -12.768], [-4.614, -5.471, -11.675], [-7.382, -5.338, -11.665], [-4.395, -8.519, -11.638], [-1.437, -2.581, -11.114], [-4.554, -2.842, -10.731], [-7.762, -7.659, -10.729], [-5.638, -7.075, -10.409], [-3.314, -0.762, -10.287], [-3.047, -4.522, -10.183], [-5.939, -0.662, -10.121], [-6.034, -4.415, -10.03], [-7.693, -6.566, -8.603], [-3.079, -5.449, -8.505], [-4.604, -2.246, -8.469], [-1.541, -2.213, -8.455], [-4.652, -6.474, -8.404], [-3.08, -1.138, -8.416], [-6.184, -5.375, -8.4], [-6.147, -1.162, -8.345], [-7.69, -7.612, -6.982], [-6.158, -8.7, -6.958], [-4.615, -7.62, -6.935], [-3.073, -4.374, -6.935], [-9.223, -8.693, -6.928], [-4.612, -3.307, -6.921], [-1.556, -3.284, -6.912], [-6.173, -4.34, -6.884], [-7.694, -6.541, -5.416], [-6.153, -1.086, -5.388], [-4.618, -6.543, -5.387], [-3.084, -1.081, -5.398], [-4.613, -2.182, -5.4], [-6.156, -5.453, -5.368], [-1.546, -2.172, -5.392], [-3.081, -5.459, -5.392], [-6.157, -4.354, -3.848], [-7.696, -7.619, -3.848], [-3.079, -4.354, -3.848], [-4.618, -7.619, -3.848], [-3.079, 0.0, -3.848], [-4.618, -3.265, -3.848], [0.0, 0.0, -3.848], [-1.539, -3.265, -3.848], [-4.618, -2.177, -2.309], [-6.157, -5.442, -2.309], [-1.539, -2.177, -2.309], [-3.079, -5.442, -2.309], [-4.618, -6.531, -2.309], [-3.079, -1.088, -2.309], [-7.696, -6.531, -2.309], [-6.157, -1.088, -2.309], [-3.079, 0.0, -0.77], [-4.618, -3.265, -0.77], [0.0, 0.0, -0.77], [-1.539, -3.265, -0.77], [-3.079, -4.354, -0.77], [-4.618, -7.619, -0.77], [-6.157, -4.354, -0.77], [-7.696, -7.619, -0.77], [-4.618, -6.531, 0.77], [-3.079, -1.088, 0.77], [-7.696, -6.531, 0.77], [-6.157, -1.088, 0.77], [-1.539, -2.177, 0.77], [-3.079, -5.442, 0.77], [-4.618, -2.177, 0.77], [-6.157, -5.442, 0.77], [-3.079, -4.354, 2.309], [-4.618, -7.619, 2.309], [-6.157, -4.354, 2.309], [-7.696, -7.619, 2.309], [0.0, 0.0, 2.309], [-1.539, -3.265, 2.309], [-3.079, 0.0, 2.309], [-4.618, -3.265, 2.309], [-1.539, -2.177, 3.848], [-3.079, -5.442, 3.848], [-4.618, -2.177, 3.848], [-6.157, -5.442, 3.848], [-7.696, -6.531, 3.848], [-6.157, -1.088, 3.848], [-4.618, -6.531, 3.848], [-3.079, -1.088, 3.848], [0.001, -0.037, 5.389], [-1.54, -3.248, 5.443], [-3.077, -0.033, 5.392], [-4.617, -3.248, 5.442], [-6.157, -4.324, 5.378], [-7.695, -7.643, 5.368], [-3.078, -4.326, 5.376], [-4.617, -7.642, 5.369], [-3.076, -5.476, 6.832], [-6.157, -5.455, 6.857], [-4.621, -6.529, 6.875], [-7.691, -6.53, 6.874], [-6.157, -1.116, 6.946], [-3.078, -1.094, 6.955], [-4.61, -2.214, 7.091], [-1.547, -2.214, 7.092], [-3.08, -8.585, 8.309], [-6.158, -8.618, 8.394], [-4.625, -7.501, 8.44], [-7.692, -7.501, 8.44], [-6.154, -4.536, 8.479], [-3.075, -4.668, 8.496], [-4.523, -3.212, 9.328], [-1.628, -3.213, 9.337], [-7.752, -5.964, 9.832], [-4.564, -5.963, 9.833], [-7.786, -8.655, 10.046], [-4.531, -8.652, 10.047], [-3.082, -1.558, 10.981], [-6.161, -1.617, 11.025], [-6.155, -4.412, 11.122], [-3.081, -4.412, 11.146], [-6.16, -7.293, 11.25], [-3.076, -7.259, 11.39], [-4.594, -2.972, 12.563], [-1.57, -2.975, 12.558], [-4.542, -0.219, 12.613], [-1.626, -0.2, 12.615], [-4.728, -5.797, 12.664], [-7.592, -5.777, 12.658], [-6.148, -4.359, 14.044], [-3.074, -1.582, 14.024], [-3.068, -7.368, 14.069], [-6.178, -7.376, 14.043], [-3.084, -4.466, 13.985], [-6.168, -1.537, 13.982], [-7.652, -5.862, 15.412], [-4.573, -2.944, 15.459], [-1.563, -0.105, 15.455], [-1.58, -2.991, 15.441], [-4.609, -0.153, 15.466], [-4.653, -5.92, 15.422], [-3.123, -4.463, 16.81], [-6.185, -1.586, 16.877], [-6.17, -7.327, 16.914], [-3.064, -7.357, 16.87], [-6.116, -4.425, 16.872], [-3.062, -1.517, 16.962]]}, "structure_relaxed_in_r2scan": {"lattice_angstrom": [[-6.157, 0.0, 0.0], [-3.079, -8.707, 0.0], [-3.287, -3.294, 32.964]], "species": ["Co", "Co", "Co", "Co", "Co", "Co", "Ga", "Nb", "Nb", "Ga", "Ga", "Nb", "Co", "Co", "Co", "Nb", "Co", "Co", "Si", "Si", "Si", "Si", "Si", "Si", "C", "Si", "Si", "Si", "C", "C", "C", "C", "Si", "C", "Si", "Si", "C", "C", "Si", "Si", "C", "Si", "C", "Si", "C", "Si", "C", "Si", "C", "Si", "C", "Si", "C", "Si", "C", "Si", "C", "Si", "C", "Si", "C", "Si", "C", "Si", "C", "Si", "C", "Si", "C", "Si", "C", "Si", "C", "Si", "C", "Si", "C", "Si", "C", "Si", "C", "Si", "C", "Si", "C", "Si", "C", "Si", "C", "Si", "C", "Si", "C", "Si", "C", "Si", "C", "Si", "C", "Si", "C", "Si", "C", "C", "C", "Si", "Si", "C", "C", "Si", "Si", "Si", "Si", "C", "C", "Si", "Si", "Co", "Co", "Co", "Co", "Co", "Co", "Nb", "Ga", "Nb", "Ga", "Ga", "Nb", "Co", "Co", "Co", "Co", "Co", "Co", "Ga", "Ga", "Ga", "Nb", "Nb", "Nb", "Co", "Co", "Co", "Co", "Co", "Co", "Ga", "Ga", "Ga", "Nb", "Nb", "Nb"], "cartesian_positions_angstrom": [[-4.41, -2.615, -14.47], [-7.496, -8.471, -14.454], [-7.52, -5.498, -14.382], [-4.46, -5.557, -14.386], [-1.297, -2.601, -14.38], [-4.346, -8.459, -14.381], [-2.857, -1.208, -13.032], [-6.042, -7.049, -13.018], [-2.943, -4.06, -12.926], [-5.945, -3.992, -12.974], [-2.879, -6.971, -12.884], [-5.83, -1.16, -12.892], [-4.597, -5.473, -11.603], [-7.43, -5.406, -11.534], [-4.417, -8.563, -11.62], [-1.442, -2.604, -11.114], [-4.558, -2.786, -10.803], [-7.775, -7.659, -10.738], [-5.652, -7.102, -10.414], [-3.31, -0.76, -10.261], [-3.057, -4.447, -10.137], [-5.918, -0.689, -10.152], [-6.014, -4.366, -9.995], [-7.697, -6.543, -8.608], [-3.083, -5.433, -8.51], [-4.594, -2.245, -8.452], [-1.523, -2.234, -8.451], [-4.668, -6.442, -8.409], [-3.068, -1.151, -8.415], [-6.192, -5.342, -8.397], [-6.132, -1.17, -8.368], [-7.686, -7.597, -6.991], [-6.158, -8.7, -6.956], [-4.614, -7.611, -6.943], [-3.068, -4.38, -6.917], [-9.221, -8.692, -6.945], [-4.609, -3.311, -6.907], [-1.554, -3.282, -6.886], [-6.178, -4.336, -6.863], [-7.691, -6.539, -5.405], [-6.157, -1.076, -5.395], [-4.617, -6.534, -5.382], [-3.082, -1.072, -5.394], [-4.615, -2.168, -5.392], [-6.157, -5.454, -5.367], [-1.548, -2.161, -5.384], [-3.075, -5.46, -5.384], [-6.157, -4.354, -3.848], [-7.696, -7.619, -3.848], [-3.079, -4.354, -3.848], [-4.618, -7.619, -3.848], [-3.079, 0.0, -3.848], [-4.618, -3.265, -3.848], [0.0, 0.0, -3.848], [-1.539, -3.265, -3.848], [-4.618, -2.177, -2.309], [-6.157, -5.442, -2.309], [-1.539, -2.177, -2.309], [-3.079, -5.442, -2.309], [-4.618, -6.531, -2.309], [-3.079, -1.088, -2.309], [-7.696, -6.531, -2.309], [-6.157, -1.088, -2.309], [-3.079, 0.0, -0.77], [-4.618, -3.265, -0.77], [0.0, 0.0, -0.77], [-1.539, -3.265, -0.77], [-3.079, -4.354, -0.77], [-4.618, -7.619, -0.77], [-6.157, -4.354, -0.77], [-7.696, -7.619, -0.77], [-4.618, -6.531, 0.77], [-3.079, -1.088, 0.77], [-7.696, -6.531, 0.77], [-6.157, -1.088, 0.77], [-1.539, -2.177, 0.77], [-3.079, -5.442, 0.77], [-4.618, -2.177, 0.77], [-6.157, -5.442, 0.77], [-3.079, -4.354, 2.309], [-4.618, -7.619, 2.309], [-6.157, -4.354, 2.309], [-7.696, -7.619, 2.309], [0.0, 0.0, 2.309], [-1.539, -3.265, 2.309], [-3.079, 0.0, 2.309], [-4.618, -3.265, 2.309], [-1.539, -2.177, 3.848], [-3.079, -5.442, 3.848], [-4.618, -2.177, 3.848], [-6.157, -5.442, 3.848], [-7.696, -6.531, 3.848], [-6.157, -1.088, 3.848], [-4.618, -6.531, 3.848], [-3.079, -1.088, 3.848], [-0.0, -0.018, 5.38], [-1.539, -3.248, 5.425], [-3.078, -0.019, 5.38], [-4.618, -3.248, 5.426], [-6.157, -4.324, 5.373], [-7.695, -7.634, 5.376], [-3.078, -4.325, 5.374], [-4.62, -7.634, 5.376], [-3.079, -5.449, 6.857], [-6.158, -5.44, 6.867], [-4.621, -6.518, 6.888], [-7.694, -6.519, 6.889], [-6.158, -1.105, 6.932], [-3.079, -1.1, 6.925], [-4.616, -2.21, 7.061], [-1.541, -2.211, 7.059], [-3.079, -8.585, 8.308], [-6.157, -8.644, 8.364], [-4.629, -7.528, 8.434], [-7.686, -7.53, 8.435], [-6.159, -4.532, 8.502], [-3.078, -4.629, 8.533], [-4.558, -3.131, 9.388], [-1.601, -3.129, 9.387], [-7.756, -6.025, 9.81], [-4.558, -6.026, 9.813], [-7.753, -8.697, 10.026], [-4.562, -8.697, 10.021], [-3.079, -1.594, 11.096], [-6.158, -1.642, 11.09], [-6.158, -4.473, 11.161], [-3.078, -4.438, 11.204], [-6.159, -7.333, 11.343], [-3.079, -7.324, 11.388], [-4.62, -3.015, 12.63], [-1.538, -3.015, 12.629], [-4.591, -0.179, 12.688], [-1.568, -0.179, 12.688], [-4.647, -5.851, 12.716], [-7.67, -5.848, 12.714], [-6.158, -4.436, 14.152], [-3.077, -1.583, 14.134], [-3.08, -7.381, 14.181], [-6.161, -7.376, 14.163], [-3.078, -4.447, 14.15], [-6.159, -1.574, 14.121], [-7.696, -5.919, 15.616], [-4.61, -3.001, 15.62], [-1.549, -0.121, 15.615], [-1.542, -3.002, 15.622], [-4.619, -0.125, 15.615], [-4.617, -5.92, 15.608], [-3.091, -4.47, 17.066], [-6.159, -1.565, 17.069], [-6.158, -7.37, 17.087], [-3.086, -7.375, 17.078], [-6.144, -4.461, 17.062], [-3.083, -1.559, 17.098]]}}, {"contact_face": "(110)", "contact_strains_percent": [3.9, 3.9], "area_angstrom2": 53.6, "formula": "C48Co28Ga14Nb14Si48", "electron_barrier_eV": 0.53, "hole_barrier_eV": 1.7, "interface_energy_J_per_m2": 2.19, "k_mesh": [4, 4, 1], "largest_force_eV_per_angstrom": 0.104, "relaxation_settled": true, "thickest_mixed_layer_angstrom": 0.0, "contact_atoms": 56, "contact_atoms_over_3.6_angstrom_from_the_semiconductors": 40, "structure_from_the_learned_potential": {"lattice_angstrom": [[6.157, 4.354, 0.0], [-6.157, 4.354, 0.0], [1.537, 2.175, 32.243]], "species": ["Nb", "Nb", "Co", "Co", "Co", "Co", "Ga", "Ga", "Ga", "Ga", "Co", "Co", "Co", "Co", "Nb", "Nb", "C", "C", "C", "C", "Si", "Si", "Si", "Si", "C", "C", "Si", "Si", "Si", "Si", "C", "C", "Si", "C", "Si", "C", "Si", "C", "Si", "C", "Si", "C", "Si", "C", "Si", "C", "Si", "C", "Si", "C", "Si", "C", "Si", "C", "Si", "C", "Si", "C", "Si", "C", "Si", "C", "Si", "C", "Si", "C", "Si", "C", "Si", "C", "Si", "C", "Si", "C", "Si", "C", "Si", "C", "Si", "C", "Si", "C", "Si", "C", "Si", "C", "Si", "C", "Si", "C", "Si", "C", "Si", "C", "Si", "C", "C", "C", "Si", "Si", "Si", "Si", "C", "C", "Si", "Si", "Si", "Si", "C", "C", "C", "C", "Nb", "Nb", "Co", "Co", "Co", "Co", "Ga", "Ga", "Ga", "Ga", "Co", "Co", "Co", "Co", "Nb", "Nb", "Co", "Co", "Co", "Co", "Ga", "Ga", "Nb", "Nb", "Co", "Co", "Co", "Co", "Ga", "Ga", "Nb", "Nb", "Co", "Co", "Co", "Co", "Ga", "Ga", "Nb", "Nb"], "cartesian_positions_angstrom": [[-1.542, 6.846, -12.276], [-1.541, 2.492, -12.276], [-3.234, 4.586, -12.11], [2.923, 4.587, -12.111], [0.165, 0.233, -12.111], [0.165, 4.587, -12.111], [1.543, 2.441, -12.085], [1.542, 6.795, -12.085], [4.625, 4.551, -10.393], [-1.532, 4.55, -10.393], [-0.118, 2.189, -10.209], [-0.119, 6.543, -10.209], [-2.958, 2.181, -10.207], [-2.958, 6.534, -10.206], [-4.616, 4.456, -10.023], [1.542, 4.456, -10.023], [0.048, 7.643, -8.478], [-3.128, 3.287, -8.478], [0.048, 3.289, -8.478], [3.029, 3.288, -8.478], [-1.539, 2.234, -8.41], [-1.538, 6.588, -8.41], [1.538, 6.51, -8.382], [1.538, 2.156, -8.382], [-1.538, 5.44, -6.939], [-1.538, 1.086, -6.939], [-3.072, 4.353, -6.95], [-0.004, -0.0, -6.949], [-0.004, 4.353, -6.948], [3.085, 4.353, -6.949], [1.54, 5.408, -6.884], [-4.617, 5.408, -6.884], [1.539, 6.536, -5.37], [-0.004, 3.263, -5.402], [-1.539, 6.529, -5.38], [-3.074, 3.264, -5.403], [-1.54, 2.176, -5.38], [3.083, 3.263, -5.402], [1.539, 2.181, -5.371], [-0.004, 7.618, -5.402], [-3.079, 4.354, -3.848], [1.539, 5.442, -3.848], [0.0, 0.0, -3.848], [-1.539, 5.442, -3.848], [0.0, 4.354, -3.848], [-1.539, 1.088, -3.848], [3.079, 4.354, -3.848], [1.539, 1.088, -3.848], [-1.539, 6.531, -2.309], [-3.079, 3.265, -2.309], [1.539, 2.177, -2.309], [0.0, 7.619, -2.309], [1.539, 6.531, -2.309], [0.0, 3.265, -2.309], [-1.539, 2.177, -2.309], [3.079, 3.265, -2.309], [-6.157, 4.354, -0.77], [-1.539, 5.442, -0.77], [3.079, 4.354, -0.77], [1.539, 1.088, -0.77], [-3.079, 4.354, -0.77], [1.539, 5.442, -0.77], [0.0, 4.354, -0.77], [-1.539, 1.088, -0.77], [1.539, 2.177, 0.77], [0.0, 7.619, 0.77], [-1.539, 2.177, 0.77], [3.079, 3.265, 0.77], [-1.539, 6.531, 0.77], [-3.079, 3.265, 0.77], [1.539, 6.531, 0.77], [0.0, 3.265, 0.77], [3.079, 4.354, 2.309], [1.539, 1.088, 2.309], [0.0, 4.354, 2.309], [-1.539, 1.088, 2.309], [-6.157, 4.354, 2.309], [-1.539, 5.442, 2.309], [-3.079, 4.354, 2.309], [1.539, 5.442, 2.309], [-1.539, 2.177, 3.848], [3.079, 3.265, 3.848], [1.539, 6.531, 3.848], [0.0, 3.265, 3.848], [1.539, 2.177, 3.848], [0.0, 7.619, 3.848], [-1.539, 6.531, 3.848], [-3.079, 3.265, 3.848], [-0.001, 4.352, 5.381], [-1.535, 1.086, 5.401], [-3.079, 4.358, 5.371], [1.534, 5.441, 5.402], [3.078, 4.359, 5.371], [-4.623, 5.44, 5.402], [-0.0, -0.002, 5.381], [-1.536, 5.44, 5.402], [-3.078, 3.23, 6.884], [3.079, 3.231, 6.884], [1.535, 2.175, 6.95], [1.535, 6.528, 6.95], [-1.535, 2.174, 6.95], [-1.535, 6.528, 6.951], [0.0, 7.615, 6.938], [-0.0, 3.261, 6.938], [-3.08, 4.33, 8.384], [3.077, 4.33, 8.384], [-0.001, 0.054, 8.41], [-0.001, 4.408, 8.41], [-1.589, 5.462, 8.478], [-1.589, 1.109, 8.479], [1.586, 1.109, 8.478], [1.586, 5.463, 8.479], [3.079, 2.274, 10.028], [-3.078, 2.274, 10.029], [1.42, 4.364, 10.207], [-4.737, 4.365, 10.208], [4.737, 4.362, 10.205], [-1.42, 4.363, 10.206], [0.002, 2.368, 10.39], [0.003, 6.722, 10.39], [3.08, 4.608, 12.085], [-3.076, 4.608, 12.085], [1.702, 2.398, 12.102], [1.702, 6.754, 12.104], [-1.694, 6.752, 12.105], [-1.695, 2.401, 12.106], [-0.001, 4.663, 12.281], [-0.003, 0.31, 12.281], [4.516, 4.93, 14.158], [-1.64, 4.928, 14.158], [1.641, 4.928, 14.156], [-4.516, 4.927, 14.156], [0.002, 6.969, 14.08], [0.003, 2.615, 14.08], [3.078, 2.706, 14.2], [-3.078, 2.707, 14.202], [1.414, 7.191, 16.122], [1.415, 2.837, 16.122], [-1.414, 7.189, 16.124], [-1.413, 2.835, 16.124], [3.078, 4.912, 16.124], [-3.079, 4.913, 16.124], [-0.0, 4.924, 16.122], [-0.0, 0.571, 16.122], [4.52, 4.932, 18.085], [-1.637, 4.931, 18.086], [1.638, 4.926, 18.092], [-4.52, 4.926, 18.091], [0.003, 6.972, 18.166], [0.004, 2.618, 18.166], [3.079, 2.707, 18.045], [-3.078, 2.708, 18.044]]}, "structure_relaxed_in_r2scan": {"lattice_angstrom": [[6.157, 4.354, 0.0], [-6.157, 4.354, 0.0], [1.539, 2.217, 32.707]], "species": ["Nb", "Nb", "Co", "Co", "Co", "Co", "Ga", "Ga", "Ga", "Ga", "Co", "Co", "Co", "Co", "Nb", "Nb", "C", "C", "C", "C", "Si", "Si", "Si", "Si", "C", "C", "Si", "Si", "Si", "Si", "C", "C", "Si", "C", "Si", "C", "Si", "C", "Si", "C", "Si", "C", "Si", "C", "Si", "C", "Si", "C", "Si", "C", "Si", "C", "Si", "C", "Si", "C", "Si", "C", "Si", "C", "Si", "C", "Si", "C", "Si", "C", "Si", "C", "Si", "C", "Si", "C", "Si", "C", "Si", "C", "Si", "C", "Si", "C", "Si", "C", "Si", "C", "Si", "C", "Si", "C", "Si", "C", "Si", "C", "Si", "C", "Si", "C", "C", "C", "Si", "Si", "Si", "Si", "C", "C", "Si", "Si", "Si", "Si", "C", "C", "C", "C", "Nb", "Nb", "Co", "Co", "Co", "Co", "Ga", "Ga", "Ga", "Ga", "Co", "Co", "Co", "Co", "Nb", "Nb", "Co", "Co", "Co", "Co", "Ga", "Ga", "Nb", "Nb", "Co", "Co", "Co", "Co", "Ga", "Ga", "Nb", "Nb", "Co", "Co", "Co", "Co", "Ga", "Ga", "Nb", "Nb"], "cartesian_positions_angstrom": [[-1.538, 6.583, -12.323], [-1.538, 2.229, -12.323], [-3.114, 4.381, -12.235], [3.043, 4.381, -12.235], [0.039, 0.027, -12.235], [0.039, 4.381, -12.235], [1.541, 2.22, -12.239], [1.541, 6.574, -12.239], [4.62, 4.463, -10.381], [-1.536, 4.463, -10.381], [-0.052, 2.171, -10.247], [-0.052, 6.525, -10.247], [-3.023, 2.171, -10.247], [-3.023, 6.524, -10.247], [-4.615, 4.393, -10.122], [1.542, 4.393, -10.122], [0.057, 7.638, -8.474], [-3.135, 3.284, -8.474], [0.057, 3.284, -8.474], [3.022, 3.284, -8.474], [-1.539, 2.241, -8.426], [-1.539, 6.595, -8.426], [1.54, 6.462, -8.411], [1.54, 2.108, -8.411], [-1.538, 5.436, -6.95], [-1.54, 1.083, -6.95], [-3.082, 4.349, -6.95], [0.004, -0.004, -6.95], [0.005, 4.349, -6.95], [3.075, 4.349, -6.95], [1.54, 5.409, -6.868], [-4.617, 5.408, -6.868], [1.539, 6.537, -5.374], [-0.004, 3.264, -5.394], [-1.539, 6.528, -5.391], [-3.074, 3.264, -5.394], [-1.539, 2.175, -5.391], [3.084, 3.264, -5.394], [1.54, 2.183, -5.375], [-0.005, 7.618, -5.394], [-3.079, 4.354, -3.848], [1.539, 5.442, -3.848], [0.0, 0.0, -3.848], [-1.539, 5.442, -3.848], [0.0, 4.354, -3.848], [-1.539, 1.088, -3.848], [3.079, 4.354, -3.848], [1.539, 1.088, -3.848], [-1.539, 6.531, -2.309], [-3.079, 3.265, -2.309], [1.539, 2.177, -2.309], [0.0, 7.619, -2.309], [1.539, 6.531, -2.309], [0.0, 3.265, -2.309], [-1.539, 2.177, -2.309], [3.079, 3.265, -2.309], [-6.157, 4.354, -0.77], [-1.539, 5.442, -0.77], [3.079, 4.354, -0.77], [1.539, 1.088, -0.77], [-3.079, 4.354, -0.77], [1.539, 5.442, -0.77], [0.0, 4.354, -0.77], [-1.539, 1.088, -0.77], [1.539, 2.177, 0.77], [0.0, 7.619, 0.77], [-1.539, 2.177, 0.77], [3.079, 3.265, 0.77], [-1.539, 6.531, 0.77], [-3.079, 3.265, 0.77], [1.539, 6.531, 0.77], [0.0, 3.265, 0.77], [3.079, 4.354, 2.309], [1.539, 1.088, 2.309], [0.0, 4.354, 2.309], [-1.539, 1.088, 2.309], [-6.157, 4.354, 2.309], [-1.539, 5.442, 2.309], [-3.079, 4.354, 2.309], [1.539, 5.442, 2.309], [-1.539, 2.177, 3.848], [3.079, 3.265, 3.848], [1.539, 6.531, 3.848], [0.0, 3.265, 3.848], [1.539, 2.177, 3.848], [0.0, 7.619, 3.848], [-1.539, 6.531, 3.848], [-3.079, 3.265, 3.848], [-0.001, 4.355, 5.389], [-1.53, 1.089, 5.396], [-3.081, 4.362, 5.372], [1.536, 5.44, 5.395], [3.082, 4.363, 5.372], [-4.624, 5.444, 5.397], [0.002, -0.002, 5.391], [-1.537, 5.442, 5.396], [-3.078, 3.238, 6.868], [3.079, 3.238, 6.868], [1.543, 2.179, 6.949], [1.544, 6.531, 6.947], [-1.543, 2.178, 6.948], [-1.543, 6.532, 6.948], [0.001, 7.618, 6.954], [-0.001, 3.266, 6.95], [-3.078, 4.292, 8.41], [3.079, 4.292, 8.41], [0.0, 0.072, 8.427], [-0.0, 4.425, 8.426], [-1.596, 5.468, 8.473], [-1.597, 1.114, 8.474], [1.596, 1.114, 8.474], [1.596, 5.468, 8.473], [3.08, 2.224, 10.122], [-3.077, 2.224, 10.121], [1.488, 4.354, 10.245], [-4.669, 4.354, 10.246], [4.67, 4.353, 10.245], [-1.487, 4.353, 10.245], [0.002, 2.299, 10.387], [0.002, 6.653, 10.387], [3.079, 4.423, 12.24], [-3.078, 4.423, 12.24], [1.579, 2.231, 12.239], [1.579, 6.584, 12.239], [-1.577, 6.584, 12.239], [-1.577, 2.231, 12.239], [0.001, 4.43, 12.324], [0.001, 0.076, 12.325], [4.592, 4.43, 14.309], [-1.566, 4.43, 14.309], [1.568, 4.43, 14.309], [-4.589, 4.43, 14.309], [0.001, 6.617, 14.308], [0.001, 2.263, 14.308], [3.08, 2.251, 14.332], [-3.078, 2.251, 14.332], [1.521, 6.607, 16.356], [1.521, 2.253, 16.356], [-1.519, 6.607, 16.356], [-1.519, 2.253, 16.356], [3.08, 4.433, 16.355], [-3.078, 4.433, 16.355], [0.001, 4.441, 16.354], [0.001, 0.087, 16.354], [4.592, 4.436, 18.399], [-1.565, 4.436, 18.399], [1.568, 4.436, 18.399], [-4.59, 4.436, 18.399], [0.001, 6.624, 18.401], [0.001, 2.27, 18.401], [3.08, 2.259, 18.378], [-3.077, 2.259, 18.378]]}}], "notes_on_the_results": {"notes": ["the search could add or remove atoms at the chemical potentials given, as if from a reservoir, and the interface energy includes what that gained; had the two crystals been their only source, with pure elements left over, the same cells would give 2.52 J/m², or less if those elements reacted in turn"]}, "run_times": ["structure search with the learned potential PET-MAD, 2 runs (152 to 153 atoms): 869 to 889 s each on 16 vCPUs (AMD EPYC).", "r²SCAN relaxation in our DFT code, 2 runs (152 to 153 atoms): 878 to 1,053 s each on 16 vCPUs (Intel Xeon).", "r²SCAN single point in our DFT code (153 atoms): 4,734 s on 16 vCPUs (Intel Xeon).", "r²SCAN single point in our DFT code (152 atoms): 259 s on 16 vCPUs (Intel Xeon)."]}